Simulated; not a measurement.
{"title": "A matched pair for the selective deposition of HfO₂: HfI₄, with SiMe₃(NMe₂) as the inhibitor, on Cu(111) and on SiO₂", "precursor": "HfI₄ [hafnium tetraiodide]", "inhibitor": "SiMe₃(NMe₂) [(dimethylamino)trimethylsilane]", "co-reactant": "H₂O [water]", "series": ["Selective deposition: each precursor, after SiMe₃(NMe₂) [(dimethylamino)trimethylsilane], on two surfaces. The first is bare Cu(111), and the second is amorphous SiO₂ with 4.1 OH per nm²", "Selective deposition: HfI₄ [hafnium tetraiodide], after each inhibitor, on two surfaces. The first is bare Cu(111), and the second is amorphous SiO₂ with 4.1 OH per nm²"], "method": "Plane-wave PAW DFT, on periodic slabs. Learned potentials quenched any glass and proposed the poses and paths, and r²SCAN+rVV10 refined the lowest, so it gives the structures, bond lengths and charges. The other functionals' energies are single points on those structures, with hybrids only where the slab has a gap. A lower pose or path may exist, and only a few sorts of first reaction were searched. On a layer those were up to three sorts at what is left of the surface, and one attack on the inhibitor.", "known_errors": "Such calculations failed our test of whether they predict a measured selectivity. A kinetic rule, which we fixed beforehand, turned their energies into a call of growth on one surface, on the other, or with no selectivity. It was right for 22 of 50 published cases (44%), where always saying “no selectivity” is right for 25. Of the 25 selective cases it got 6 and had 3 backwards, and it called 9 of the other 25 selective. Where all the functionals agreed it was right for 19 of 38. On 24 further cases it got 11, as does that same guess. This tests the slabs, the energies and that rule together, and says nothing of any one energy's accuracy. The simpler comparisons of rates that are given here weren't tested themselves, and neither they nor the methods' agreement should be read as a forecast of whether or where a film grows. Each surface is one small, ideal patch, which is taken to stay as it is. A rate is that of the most reactive site that was found, however scarce, so a face with few such sites can seem as reactive as one with many. Steps, grain boundaries, dirt, later reactions, the precursor's decomposition in the gas and the growth of nuclei are left out, so a ratio of first steps' rates isn't a film's selectivity. This method's transition states missed our check against measurements: r²SCAN+rVV10 put 18 of 19, mostly of small molecules on silicon and metals, lower against the gas than experiments do, and was off by 0.38 eV on average (76% of their mean size, or 3.7 decades in a rate at 250 °C), and rev-vdW-DF2 by 0.30 eV (59%). A second check judged r²SCAN+rVV10's mean errors by pass marks that we fixed beforehand. Its measurements are mostly of small molecules, and its desorptions mostly of weakly bound ones, near 200 K. The 55 free-energy barriers to desorption from metals were 22% off, mostly too high, which passes, but is no better than guessing one value for all (rev-vdW-DF2 was 30% off, mostly too low, and misses). Without Au and Ag r²SCAN+rVV10's error is 32%, which would miss. The 31 on bare oxides and graphite were 18% off, which passes (rev-vdW-DF2 was 29% off, and misses). The 20 prefactors of desorption were 1.5 decades off, mostly too high, which only just passes, but is no better than guessing one value for all. The 16 free-energy barriers to a first reaction on metals were 26% off, mostly too low, which misses (rev-vdW-DF2 was 26% off, mostly too low, and misses). The 14 free-energy barriers to a layer's decomposition on metals were 51% off, mostly too high, which misses, and is no better than guessing one value for all (rev-vdW-DF2 was 50% off, and misses). The worst was four times too high, in a perfect layer that left its fragments no free site, and 3 more layers gave no value. The 10 chances that a precursor reacts at a collision were 4.2 decades off, too high in 8, which misses, and is no better than guessing one value for all (rev-vdW-DF2 was 4.0 decades off, too high in 8, and misses). About half of those references are our estimates from the dose that saturates a face, whereas the calculation is for its best site. The 12 chances that H₂ or CH₄ reacts at a collision with a metal were 1.6 decades off, too high in 12, which passes (rev-vdW-DF2 was 1.0 decades off, too high in 10, and passes). The 43 full layers' densities were 27% off, which misses. On metals the outcome was right for 42 of 43 molecules that react on heating, and 18 of 27 that leave whole, which misses. Another 5 of its slowest cases hadn't ended. No rate was checked for a precursor of Mo, Ru or Hf, on a native oxide, or for any precursor on a layer. The SiO₂ slab isn't in its lowest form. The values here count from the slab as it was prepared, unless they say otherwise.", "definitions": "Energies are electronic ones, in eV, with no zero-point term. A binding energy, a top and a reaction energy count from the surface and the molecule apart, and are negative where they lie lower. A reaction's top is its highest saddle, or what stands in for one, and its products may lie higher still. Its barrier is that top above the whole molecule's bound state, as it's given. No barrier was searched between that state and the gas or a path's start, so the desorption barrier is taken as the binding's size. A reaction's values are those of the site where its path was followed, and its product may lie lower at another. A table of the fastest reaction's rates takes each method's own fastest at each temperature. But on a layer each reaction's way in from the gas was followed too, and gives the top where it's the harder step. A layer's loss counts from the intact layer, with any co-reactant apart. It's that of one of the better-held molecules, so a weaker one may go sooner, and the last ones later. A method that has no value for it is given r²SCAN+rVV10's in the fates. Those and the uptakes are a freshly dosed layer's, before any co-reactant. A star marks what is bound to the surface, and ·H a molecule or ligand that has taken up a hydrogen.", "rates": {"about": "Rates are by transition-state theory, from each named method's energies on r²SCAN+rVV10's structures, with a value for each temperature. The spread is the range of the methods' logarithms. rev-vdW-DF2 and optB88-vdW are close kin, so their agreement shows little. Gases are ideal, with their translation, rigid rotation, symmetry number and spin. Calculated vibrations are r²SCAN+rVV10's harmonic ones, of the whole molecule and of the surface's light atoms that it engages. A small imaginary one counts as real, and any under 50 cm⁻¹ is raised to that. Vibrations from the clean face are r²SCAN+rVV10's harmonic ones for the same sort of state without the inhibitor, so they leave out any entropy that crowding takes. Estimated vibrations come from a rule of ours, which turns a gas's rigid motions into soft vibrations and is fitted to calculated ones, so their prefactors are only typical ones. On 919 calculated states, most of them outside that fit, it misses the free energy's thermal part by 12% on average (about 13-fold in a rate at 280 °C), and by far more with bulky ligands, so it's shifted to match a like calculated state where there is one. Every site is taken to cover 0.2 nm², to match the calculated one, to ignore its neighbours and to trap each molecule that strikes it while it's empty. Desorption follows from that by detailed balance. “At once” marks a constant over kT/h, about 10¹³ s⁻¹, where this theory fails and no spread is given. A reaction's rate is how fast an unreacted site is converted for good, if that were its only reaction. A product can fall back until its by-product leaves, or until a further step uses it up, which is assumed to take a second. Only the time that a site spends unreacted is counted, so a rate can exceed that step's. A layer's group that leaves as a molecule counts as lost only once it's in the gas. An H atom that splits off an arriving molecule on a metal is assumed not to return. The rate includes the wait for a molecule, so it can't exceed the collisions, and methods that all reach that limit may still differ on the barrier. Tunnelling, other conformers and a weakly bound molecule's free gliding are left out, so the spread isn't the whole error. These are single steps on an ideal face, and not rates of growth.", "celsius": [150, 250, 350], "pressures_Pa": {"precursor": 10, "inhibitor": 100, "co-reactant": 100}}, "surfaces": {"Cu(111)": {"is": "bare Cu(111)", "work_function_eV": {"r²SCAN+rVV10": 4.93}}, "SiO₂": {"is": "amorphous SiO₂ with 4.1 OH per nm²", "note": "This is one patch of 1.5 nm² of one glass, whose sites differ from each other and from other patches'. It has strained small rings, and hollows about 5 Å deep.", "its_form_here": "These are the values of another form of the surface, 0.02 eV below the prepared one in r²SCAN+rVV10, to which it relaxed once a molecule was taken off.", "slab's_band_edges_from_the_vacuum_eV": {"r²SCAN+rVV10": {"highest_filled": -7.92, "lowest_empty": -1.74}, "HSE06-D3(BJ)": {"highest_filled": -8.86, "lowest_empty": -1.55}}}}, "precursor_on_the_clean_surfaces": {"Cu(111)": {"cell": "0.88 nm², 64 atoms before the gas, 4×4 k-points and 510 eV", "whole_molecule": {"held_by": "7 bonds between its Hf and the face's Cu and 8 bonds between its I and the face's Cu", "shortest_distances_Å": {"its Hf to the face's Cu": 2.39, "its I to the face's Cu": 2.74}, "its_most_stretched_bond": "Hf–I, by 10%", "bader_charge_of_the_bound_molecule_e": -0.05, "binding_energy_eV": {"r²SCAN+rVV10": -2.83, "rev-vdW-DF2": -2.14, "optB88-vdW": -2.1, "spread": "0.73 eV (26%)"}, "vibrations": "calculated", "desorption": {"log10_prefactor_per_second_at_250_C": 17.4, "log10_rate_constant_per_second": {"r²SCAN+rVV10": [-15.0, -8.8, -4.6], "rev-vdW-DF2": [-6.8, -2.1, 1.0], "optB88-vdW": [-6.3, -1.8, 1.3], "spread": [8.7, 7.0, 5.9]}}}, "fastest_reaction_by_r²SCAN+rVV10_at_250_C": {"equation": "HfI₄ → HfI₃* + I*", "doubts": ["Some of these results are doubtful; see the notes after them."], "sort": "scission of its Hf–I bond", "lengths_at_its_top_Å": {"Hf–I, parting": 3.89}, "bader_charge_of_the_gas's_atoms_at_its_end_e": 0.03, "barrier_eV": {"r²SCAN+rVV10": 0.2, "rev-vdW-DF2": 0.16, "optB88-vdW": 0.14, "spread": "0.06 eV (30%)"}, "top_eV": {"r²SCAN+rVV10": -2.63, "rev-vdW-DF2": -1.97, "optB88-vdW": -1.96, "spread": "0.67 eV (25%)"}, "reaction_energy_eV": {"r²SCAN+rVV10": -2.74, "rev-vdW-DF2": -2.12, "optB88-vdW": -2.14, "spread": "0.62 eV (23%)"}, "vibrations": "calculated", "log10_prefactor_per_second_at_250_C": 12.3, "notes_on_the_results": {"doubts": ["By r²SCAN+rVV10 at 250 °C its product mostly falls back, so its rate rests on the assumed further step, and would be higher if that is quicker, as when its parts move apart on the metal or one of them desorbs."]}}, "log10_rate_of_the_fastest_reaction_per_site_per_second": {"r²SCAN+rVV10": [-0.8, -0.6, -0.4], "rev-vdW-DF2": [0.0, 0.1, 0.1], "optB88-vdW": [0.8, 0.7, 0.6], "spread": [1.6, 1.3, 1.0]}}, "SiO₂": {"cell": "1.45 nm², 101 atoms before the gas, 1×1 k-points and 540 eV", "whole_molecule": {"held_by": "2 bonds between its Hf and the face's O and 1 hydrogen bond between its I and the face's H", "shortest_distances_Å": {"its Hf to the face's O": 2.27, "its I to the face's H": 2.64}, "its_most_stretched_bond": "Hf–I, by 6%", "bader_charge_of_the_bound_molecule_e": -0.02, "binding_energy_eV": {"r²SCAN+rVV10": -1.35, "rev-vdW-DF2": -1.09, "optB88-vdW": -1.35, "HSE06-D3(BJ)": -1.64, "ωB97M-V": -1.52, "spread": "0.55 eV (41%)"}, "vibrations": "calculated", "desorption": {"log10_prefactor_per_second_at_250_C": 18.6, "log10_rate_constant_per_second": {"r²SCAN+rVV10": [3.4, 6.3, 8.3], "rev-vdW-DF2": [6.5, 8.8, 10.4], "optB88-vdW": [3.4, 6.3, 8.3], "HSE06-D3(BJ)": [0.0, 3.5, 5.9], "ωB97M-V": [1.4, 4.7, 6.9], "spread": [6.5, 5.3, 4.5]}}}, "fastest_reaction_by_r²SCAN+rVV10_at_250_C": {"equation": "O–H* + HfI₄ → O–HfI₃* + HI", "sort": "exchange of its I with the face's O–H", "lengths_at_its_top_Å": {"O–H, parting": 1.35, "H–I, forming": 1.8, "Hf–O, forming": 2.02}, "barrier_eV": {"r²SCAN+rVV10": 0.54, "rev-vdW-DF2": 0.51, "optB88-vdW": 0.49, "HSE06-D3(BJ)": 0.7, "ωB97M-V": 0.7, "spread": "0.21 eV (39%)"}, "top_eV": {"r²SCAN+rVV10": -0.81, "rev-vdW-DF2": -0.58, "optB88-vdW": -0.86, "HSE06-D3(BJ)": -0.94, "ωB97M-V": -0.83, "spread": "0.36 eV (44%)"}, "reaction_energy_with_the_by_product_in_the_gas_eV": {"r²SCAN+rVV10": -0.58, "rev-vdW-DF2": -0.41, "optB88-vdW": -0.64, "HSE06-D3(BJ)": -0.67, "ωB97M-V": -0.8, "spread": "0.39 eV (67%)"}, "the_same_with_the_product_settled_to_a_lower_form_which_the_rates_do_not_use_eV": {"r²SCAN+rVV10": -0.7, "rev-vdW-DF2": -0.58, "optB88-vdW": -0.75, "HSE06-D3(BJ)": -0.79, "ωB97M-V": -0.87, "spread": "0.29 eV (41%)"}, "desorption_barrier_of_the_by_product_eV": {"r²SCAN+rVV10": 0.32, "rev-vdW-DF2": 0.29, "optB88-vdW": 0.37, "HSE06-D3(BJ)": 0.41, "ωB97M-V": 0.3, "spread": "0.12 eV (38%)"}, "vibrations": "calculated", "log10_prefactor_per_second_at_250_C": 13.8}, "log10_rate_of_the_fastest_reaction_per_site_per_second": {"r²SCAN+rVV10": [4.0, 3.9, 3.9], "rev-vdW-DF2": [4.0, 3.9, 3.7], "optB88-vdW": [4.0, 3.9, 3.9], "HSE06-D3(BJ)": [4.0, 3.9, 3.9], "ωB97M-V": [4.0, 3.9, 3.9], "spread": [0.0, 0.0, 0.2]}}}, "inhibitor_on_the_clean_surfaces": {"Cu(111)": {"cell": "0.88 nm², 64 atoms before the gas, 4×4 k-points and 510 eV", "whole_molecule": {"held_by": "no bond or hydrogen bond, going by distances", "shortest_distances_Å": {"its N to the face's Cu": 2.36}, "its_most_stretched_bond": "Si–N, by 4%", "bader_charge_of_the_bound_molecule_e": 0.0, "binding_energy_eV": {"r²SCAN+rVV10": -0.93, "rev-vdW-DF2": -0.66, "optB88-vdW": -0.81, "spread": "0.27 eV (29%)"}, "vibrations": "calculated", "desorption": {"log10_prefactor_per_second_at_250_C": 18.0, "log10_rate_constant_per_second": {"r²SCAN+rVV10": [7.8, 9.7, 11.0], "rev-vdW-DF2": [11.0, 12.4, "at once"], "optB88-vdW": [9.2, 10.9, 12.0], "spread": [3.2, 2.7, null]}}}, "fastest_reaction_by_r²SCAN+rVV10_at_250_C": {"equation": "SiMe₃(NMe₂) → C₅H₁₄NSi* + H*, by C–H scission", "doubts": ["Some of these results are doubtful; see the notes after them."], "sort": "scission of one of its C–H bonds", "lengths_at_its_top_Å": {"C–H, parting": 2.1}, "bader_charge_of_the_gas's_atoms_at_its_end_e": -0.26, "barrier_eV": {"r²SCAN+rVV10": 0.96, "rev-vdW-DF2": 0.87, "optB88-vdW": 0.94, "spread": "0.09 eV (9%)"}, "top_eV": {"r²SCAN+rVV10": 0.03, "rev-vdW-DF2": 0.21, "optB88-vdW": 0.13, "spread": "0.18 eV"}, "reaction_energy_eV": {"r²SCAN+rVV10": -0.37, "rev-vdW-DF2": -0.09, "optB88-vdW": -0.17, "spread": "0.28 eV (76%)"}, "vibrations": "calculated", "log10_prefactor_per_second_at_250_C": 13.2, "notes_on_the_results": {"doubts": ["By r²SCAN+rVV10 at 250 °C its H could return within a second, so its rate holds only if that H is carried off."]}}, "log10_rate_of_the_fastest_reaction_per_site_per_second": {"r²SCAN+rVV10": [0.8, 0.7, 0.7], "rev-vdW-DF2": [-1.3, -1.0, -0.8], "optB88-vdW": [-0.3, -0.2, -0.1], "spread": [2.1, 1.7, 1.5]}, "other_reactions": [{"equation": "SiMe₃(NMe₂) → SiMe₃* + NMe₂*", "r²SCAN+rVV10": {"top_eV": 0.87, "reaction_energy_eV": -0.45}}]}, "SiO₂": {"cell": "1.45 nm², 101 atoms before the gas, 1×1 k-points and 540 eV", "whole_molecule": {"held_by": "1 hydrogen bond between its N and the face's H", "shortest_distances_Å": {"its N to the face's H": 1.61}, "its_most_stretched_bond": "Si–N, by 3%", "bader_charge_of_the_bound_molecule_e": 0.12, "binding_energy_eV": {"r²SCAN+rVV10": -1.08, "rev-vdW-DF2": -1.06, "optB88-vdW": -1.3, "HSE06-D3(BJ)": -1.18, "ωB97M-V": -1.06, "spread": "0.24 eV (22%)"}, "vibrations": "calculated", "desorption": {"log10_prefactor_per_second_at_250_C": 18.4, "log10_rate_constant_per_second": {"r²SCAN+rVV10": [6.5, 8.8, 10.3], "rev-vdW-DF2": [6.8, 9.0, 10.5], "optB88-vdW": [4.0, 6.7, 8.6], "HSE06-D3(BJ)": [5.4, 7.9, 9.6], "ωB97M-V": [6.9, 9.1, 10.6], "spread": [2.9, 2.4, 2.0]}}}, "fastest_reaction_by_r²SCAN+rVV10_at_250_C": {"equation": "O–H* + SiMe₃(NMe₂) → O–SiMe₃* + HNMe₂", "doubts": ["Some of these results are doubtful; see the notes after them."], "sort": "exchange of its NMe₂ with the face's O–H", "lengths_at_its_top_Å": {"O–H, parting": 2.16, "H–N, forming": 1.02, "Si–O, forming": 1.93}, "barrier_eV": {"r²SCAN+rVV10": 0.45, "rev-vdW-DF2": 0.48, "optB88-vdW": 0.43, "HSE06-D3(BJ)": 0.54, "ωB97M-V": 0.38, "spread": "0.16 eV (36%)"}, "top_eV": {"r²SCAN+rVV10": -0.64, "rev-vdW-DF2": -0.59, "optB88-vdW": -0.87, "HSE06-D3(BJ)": -0.64, "ωB97M-V": -0.68, "spread": "0.28 eV (44%)"}, "reaction_energy_with_the_by_product_in_the_gas_eV": {"r²SCAN+rVV10": -0.99, "rev-vdW-DF2": -0.92, "optB88-vdW": -1.02, "HSE06-D3(BJ)": -1.01, "ωB97M-V": -1.0, "spread": "0.10 eV (10%)"}, "desorption_barrier_of_the_by_product_eV": {"r²SCAN+rVV10": 0.51, "rev-vdW-DF2": 0.47, "optB88-vdW": 0.66, "HSE06-D3(BJ)": 0.54, "ωB97M-V": 0.54, "spread": "0.19 eV (37%)"}, "vibrations": "calculated", "log10_prefactor_per_second_at_250_C": 12.1, "notes_on_the_results": {"doubts": ["An approximate top stands in for its transition state, so its rate is rough.", "Its top is a saddle that a separate search of ours found, and wasn't converged again here."]}}, "log10_rate_of_the_fastest_reaction_per_site_per_second": {"r²SCAN+rVV10": [4.4, 3.3, 2.6], "rev-vdW-DF2": [3.8, 2.8, 2.2], "optB88-vdW": [5.2, 5.1, 4.4], "HSE06-D3(BJ)": [4.1, 3.3, 2.6], "ωB97M-V": [4.8, 3.7, 2.9], "spread": [1.4, 2.3, 2.2]}}}, "inhibitor_layers": {"Cu(111)": {"form": "a layer of SiC₅H₁₄N from SiMe₃(NMe₂), held by C–Cu bonds (SiMe₃(NMe₂) → SiC₅H₁₄N* + ½ H₂)", "height_Å": 6.2, "bonds_to_the_face": {"C–Cu": {"for_each_molecule": 1.5, "mean_Å": 2.17}, "N–Cu": {"for_each_molecule": 0.2, "mean_Å": 2.19}}, "share_of_the_face_hidden_from_above": 0.98, "widest_opening_from_above_Å": 0.5, "widest_opening_with_one_missing_Å": 5.2, "energy_of_adding_the_first_eV": {"r²SCAN+rVV10": -0.1, "rev-vdW-DF2": 0.21, "optB88-vdW": 0.15, "spread": "0.31 eV (310%)"}, "notes_on_the_results": {"doubts": ["By r²SCAN+rVV10 this form wouldn't be taken up in 100 s at 100 Pa and then stay for a second, between 100 and 300 °C, so the layer may not form.", "At 200 °C, with the inhibitor at 100 Pa and what it gives off at 0.1 Pa, this layer's free energy is about 2.2 eV a cell above that of the clean face, by r²SCAN+rVV10 and a lone molecule's thermal terms. So it would fill only with more of the inhibitor, or less of that gas."]}}, "SiO₂": {"form": "a layer of SiC₃H₉ from SiMe₃(NMe₂), held by Si–O bonds, in place of some of the face's H (SiMe₃(NMe₂) + H* → SiC₃H₉* + C₂H₇N)", "molecules_in_the_cell": 4, "molecules_per_nm2": 2.8, "height_Å": 3.1, "bonds_to_the_face": {"Si–O": {"for_each_molecule": 1.0, "mean_Å": 1.67}}, "share_of_the_face_hidden_from_above": 0.79, "widest_opening_from_above_Å": 3.2, "widest_opening_with_one_missing_Å": 5.1, "face's_protons_left_in_the_cell": {"O–H": 2}, "energy_of_adding_the_first_eV": {"r²SCAN+rVV10": -1.06, "rev-vdW-DF2": -0.97, "optB88-vdW": -1.11, "HSE06-D3(BJ)": -1.12, "ωB97M-V": -1.06, "spread": "0.15 eV (14%)"}, "loss_by_heat": {"equation": "C₃H₉OSi* + H* → C₃H₁₀OSi", "doubts": ["Some of these results are doubtful; see the notes after them."], "top_eV": {"r²SCAN+rVV10": 1.49, "rev-vdW-DF2": 1.39, "optB88-vdW": 1.46, "HSE06-D3(BJ)": 1.59, "ωB97M-V": 1.52, "spread": "0.20 eV (13%)"}, "reaction_energy_with_the_by_product_in_the_gas_eV": {"r²SCAN+rVV10": 2.16, "rev-vdW-DF2": 1.95, "optB88-vdW": 2.21, "HSE06-D3(BJ)": 2.31, "ωB97M-V": 2.17, "spread": "0.36 eV (17%)"}, "vibrations": "calculated and estimated", "log10_rate_per_molecule_per_second": {"r²SCAN+rVV10": [-5.6, -1.4, 1.1], "rev-vdW-DF2": [-3.7, -0.4, 1.9], "optB88-vdW": [-6.0, -1.5, 1.2], "HSE06-D3(BJ)": [-7.2, -2.5, 0.2], "ωB97M-V": [-5.7, -1.7, 0.8], "spread": [3.5, 2.1, 1.7]}, "notes_on_the_results": {"doubts": ["Its top has no imaginary vibration among the atoms that were moved, so it's very flat, or needs more of the face to move.", "A path with a saddle 0.28 eV lower was passed over, for its poorer product or its other stages.", "The step C₃H₉OSi* + H* → C₃H₁₀OSi uses up a cell's 2 remaining acidic H, so by itself it can take at most 2 of its 4 molecules, and only thins the layer.", "The layer is crowded, in that its weakest molecule gains 0.4 eV less than a lone one in r²SCAN+rVV10. Any one molecule's loss can relieve that, so a fast loss may only thin the layer."]}}, "loss_by_H₂O": {"equation": "C₃H₉Si* + H₂O → C₃H₁₀OSi + H*", "doubts": ["Some of these results are doubtful; see the notes after them."], "top_eV": {"rev-vdW-DF2": 1.15, "HSE06-D3(BJ)": 1.27, "ωB97M-V": 1.22}, "reaction_energy_with_the_by_product_in_the_gas_eV": {"rev-vdW-DF2": 0.29, "optB88-vdW": 0.51, "HSE06-D3(BJ)": 0.46, "ωB97M-V": 0.45}, "vibrations": "calculated", "log10_rate_per_molecule_per_second": {"rev-vdW-DF2": [-12.5, -9.8], "HSE06-D3(BJ)": [-14.0, -11.0, -9.0], "ωB97M-V": [-13.4, -10.5, -8.6]}, "notes_on_the_results": {"doubts": ["The layer is crowded, in that its weakest molecule gains 0.4 eV less than a lone one in r²SCAN+rVV10. Any one molecule's loss can relieve that, so a fast loss may only thin the layer."]}}}}, "precursor_on_a_full_layer": {"Cu(111)": "It wasn't calculated, since this layer isn't shown to stay at any of these temperatures, by any of the methods.", "SiO₂": {"note": "These take the layer as given, though r²SCAN+rVV10 doesn't show it to stay at 350 °C.", "cell": "1.45 nm², with 149 atoms in the slab and its layer, 1×1 k-points and a cutoff of 540 eV", "whole_molecule": {"held_by": "no bond or hydrogen bond, going by distances", "shortest_distances_Å": {"its I to an inhibitor's H": 3.05}, "height_of_its_Hf_above_the_undisturbed_layer's_highest_heavy_atom_Å": 2.1, "bader_charge_of_the_bound_molecule_e": 0.04, "binding_energy_eV": {"r²SCAN+rVV10": -0.44, "rev-vdW-DF2": -0.37, "optB88-vdW": -0.63, "HSE06-D3(BJ)": -0.67, "ωB97M-V": -0.56, "spread": "0.30 eV (68%)"}, "vibrations": "estimated", "desorption": {"log10_rate_constant_per_second": {"r²SCAN+rVV10": ["at once", "at once", "at once"], "rev-vdW-DF2": ["at once", "at once", "at once"], "optB88-vdW": [11.6, 12.8, "at once"], "HSE06-D3(BJ)": [11.1, 12.4, "at once"], "ωB97M-V": [12.5, "at once", "at once"]}}}, "fastest_reaction_by_r²SCAN+rVV10_at_250_C": {"equation": "O–H* + HfI₄ → O–HfI₃* + HI", "doubts": ["Some of these results are doubtful; see the notes after them."], "sort": "exchange of its I with the face's O–H", "lengths_at_its_top_Å": {"O–H, parting": 1.27, "H–I, forming": 1.83, "Hf–O, forming": 2.07}, "barrier_eV": {"r²SCAN+rVV10": 1.99, "rev-vdW-DF2": 2.19, "optB88-vdW": 2.11, "HSE06-D3(BJ)": 1.89, "ωB97M-V": 1.86, "spread": "0.33 eV (17%)"}, "top_eV": {"r²SCAN+rVV10": 1.55, "rev-vdW-DF2": 1.82, "optB88-vdW": 1.48, "HSE06-D3(BJ)": 1.22, "ωB97M-V": 1.3, "spread": "0.60 eV (39%)"}, "reaction_energy_with_the_by_product_in_the_gas_eV": {"r²SCAN+rVV10": 1.13, "rev-vdW-DF2": 1.28, "optB88-vdW": 1.02, "HSE06-D3(BJ)": 0.9, "ωB97M-V": 0.77, "spread": "0.51 eV (45%)"}, "desorption_barrier_of_the_by_product_eV": "The products lie under 0.1 eV higher apart than where the path ended, which may be a strained state.", "vibrations": "from the clean face and estimated", "log10_prefactor_per_second_at_250_C": 13.0, "notes_on_the_results": {"doubts": ["Its saddle wasn't followed down to the reactants and the products."]}}, "log10_rate_of_the_fastest_reaction_per_site_per_second": {"r²SCAN+rVV10": [-18.7, -15.4, -13.0], "rev-vdW-DF2": [-21.8, -17.9, -15.2], "optB88-vdW": [-17.8, -14.6, -12.4], "HSE06-D3(BJ)": [-14.8, -12.2, -10.4], "ωB97M-V": [-15.0, -12.4, -10.6], "spread": [7.0, 5.7, 4.8]}, "other_reactions": [{"equation": "O–[C₃H₉Si]* + HfI₄ → O–HfI₃* + [C₃H₉Si]I, where the inhibitor's group is in square brackets", "r²SCAN+rVV10": {"top_eV": 1.61, "reaction_energy_with_the_by_product_in_the_gas_eV": -0.41}}]}}, "precursor_on_a_layer_with_one_molecule_missing": {"Cu(111)": "It wasn't calculated, since this layer isn't shown to stay at any of these temperatures, by any of the methods.", "SiO₂": {"note": "These take the layer as given, though r²SCAN+rVV10 doesn't show it to stay at 350 °C.", "cell": "1.45 nm², with 137 atoms in the slab and its layer, 1×1 k-points and a cutoff of 540 eV", "whole_molecule": {"held_by": "bonding of its Hf to the face's O", "shortest_distances_Å": {"its Hf to the face's O": 2.31}, "height_of_its_Hf_above_the_undisturbed_layer's_highest_heavy_atom_Å": 0.0, "bader_charge_of_the_bound_molecule_e": 0.05, "binding_energy_eV": {"r²SCAN+rVV10": -0.7, "rev-vdW-DF2": -0.48, "optB88-vdW": -0.8, "HSE06-D3(BJ)": -1.02, "ωB97M-V": -0.97, "spread": "0.54 eV (77%)"}, "vibrations": "estimated", "desorption": {"log10_prefactor_per_second_at_250_C": 18.2, "log10_rate_constant_per_second": {"r²SCAN+rVV10": [9.3, 11.0, 12.1], "rev-vdW-DF2": [12.0, "at once", "at once"], "optB88-vdW": [8.1, 10.0, 11.3], "HSE06-D3(BJ)": [5.5, 7.9, 9.5], "ωB97M-V": [6.1, 8.5, 10.0], "spread": [6.5, null, null]}}}, "fastest_reaction_by_r²SCAN+rVV10_at_250_C": {"equation": "O–H* + HfI₄ → O–HfI₃* + HI", "sort": "exchange of its I with the face's O–H", "lengths_at_its_top_Å": {"O–H, parting": 1.43, "H–I, forming": 1.77, "Hf–O, forming": 2.1}, "barrier_eV": {"r²SCAN+rVV10": 0.69, "rev-vdW-DF2": 0.63, "optB88-vdW": 0.62, "HSE06-D3(BJ)": 0.74, "ωB97M-V": 0.79, "spread": "0.17 eV (25%)"}, "top_eV": {"r²SCAN+rVV10": -0.01, "rev-vdW-DF2": 0.15, "optB88-vdW": -0.18, "HSE06-D3(BJ)": -0.28, "ωB97M-V": -0.18, "spread": "0.43 eV"}, "reaction_energy_with_the_by_product_in_the_gas_eV": {"r²SCAN+rVV10": 0.01, "rev-vdW-DF2": 0.08, "optB88-vdW": -0.18, "HSE06-D3(BJ)": -0.22, "ωB97M-V": -0.25, "spread": "0.33 eV"}, "desorption_barrier_of_the_by_product_eV": {"r²SCAN+rVV10": 0.4, "rev-vdW-DF2": 0.3, "optB88-vdW": 0.4, "HSE06-D3(BJ)": 0.46, "ωB97M-V": 0.42, "spread": "0.16 eV (40%)"}, "vibrations": "calculated and from the clean face and estimated", "log10_prefactor_per_second_at_250_C": 13.1}, "log10_rate_of_the_fastest_reaction_per_site_per_second": {"r²SCAN+rVV10": [-0.3, -0.5, -0.6], "rev-vdW-DF2": [-2.2, -2.1, -1.9], "optB88-vdW": [1.7, 1.1, 0.7], "HSE06-D3(BJ)": [2.9, 2.1, 1.5], "ωB97M-V": [1.7, 1.1, 0.7], "spread": [5.1, 4.2, 3.4]}, "other_reactions": [{"equation": "O–[C₃H₉Si]* + HfI₄ → O–HfI₃* + [C₃H₉Si]I, where the inhibitor's group is in square brackets", "doubts": ["Some of these results are doubtful; see the notes after them."], "r²SCAN+rVV10": {"top_eV": 1.56, "reaction_energy_with_the_by_product_in_the_gas_eV": -0.4}, "notes_on_the_results": {"doubts": ["Its saddle wasn't followed down to the reactants and the products."]}}]}}, "comparison": {"about": "These are calculated steps on ideal slabs, and no forecast of whether or where a film grows, even where the methods agree. A rule that we built on such steps called 22 of 50 published cases of selective deposition rightly (44%), where always saying “no selectivity” gets 25. What follows comes from the same states as the rates above. The precursor's uptake is how often an empty site gains it for at least a second. Where the bound molecule stays that long, every collision is assumed to count, less any that a calculated saddle before that state turns back. Otherwise it's the collisions times the chance of its likeliest reaction that leaves its central atom there. It has a range where a product can fall back or carry that atom off, or where the whole molecule, if it ignored its neighbours, would fill most sites but leaves within a second, as the further step that uses that state up takes a second or no time. Where r²SCAN+rVV10 has a by-product leave within that second, its calculated exit is the further step, and gives no range. By our own criterion the inhibitor stays where a lone molecule takes the layer's form within 100 s at 100 Pa, and then can't return to the gas within a second. A form that loses an H to a metal, or an acidic one to a bare metallic nitride's N or a metal's adsorbed O (whose hop to the metal is assumed), stays instead unless it's over 0.2 eV uphill in free energy, with that H adsorbed or gone as H₂ at 0.1 Pa, and always where we lack the H's energy. The layer is then taken to be complete, unless heat removes one of its molecules, or takes one over the top of a scission on a metal (other than a β hydrogen's), within a second, which may only thin it, and the precursor then has no rate. Nor has it where a form that wouldn't last crosses such a top, or loses one of two fragments other than H, sooner than it returns to the gas. Otherwise, where no form stays the surface is taken to be clean, though a few molecules may still break there, and where only another form does, whose layer wasn't calculated, the precursor has no rate. A layer is full by our own cut-off on what a further molecule gains, and a missing molecule's site is as it was before the inhibitor came. Further bonds, cross-links and reactions of a molecule's leftover ligands are left out, and only a few sorts of loss were searched. A form that has given off a by-product is assumed not to return, though on a hydroxylated oxide it might, by taking a neighbouring OH's proton.", "the_inhibitor's_fate": {"Cu(111)": {"r²SCAN+rVV10": ["doesn't stay", "doesn't stay", "doesn't stay"], "rev-vdW-DF2": ["doesn't stay", "doesn't stay", "doesn't stay"], "optB88-vdW": ["doesn't stay", "doesn't stay", "doesn't stay"]}, "SiO₂": {"r²SCAN+rVV10": ["stays", "stays", "is thinned by heat"], "rev-vdW-DF2": ["stays", "stays", "is thinned by heat"], "optB88-vdW": ["stays", "stays", "is thinned by heat"], "HSE06-D3(BJ)": ["stays", "stays", "is thinned by heat"], "ωB97M-V": ["stays", "stays", "is thinned by heat"]}}, "log10_of_the_precursor's_uptake_on_Cu(111)_over_that_on_SiO₂": {"without the inhibitor": {"r²SCAN+rVV10": [0.0, 0.0, 0.0], "rev-vdW-DF2": [0.0, 0.0, -0.8], "optB88-vdW": [0.0, 0.0, -0.8], "spread": [0.0, 0.0, 0.8]}}, "at_250_C": {"the inhibitor": "By r²SCAN+rVV10, on Cu(111) the inhibitor doesn't stay, and on SiO₂ it stays. On SiO₂ the inhibitor's own barrier is rough, as its top is no saddle. On SiO₂ heat removes a better-held molecule of the layer in very roughly 10^1 s (C₃H₉OSi* + H* → C₃H₁₀OSi, +2.2 eV), but that uses up the acidic H, and so only thins it. What that leaves can differ from the calculated gap. On SiO₂ one more molecule would still lower the free energy, by about 0.5 eV. On SiO₂ our full layer is denser than most measured trimethylsilyl layers on silica, so a real one may block far less.", "without the inhibitor": "By r²SCAN+rVV10, on Cu(111) the precursor binds by 2.8 eV and stays, and is assumed to be taken up at every collision, which is an upper limit, as any barrier on its way in is left out. On SiO₂ the precursor is taken up by reacting (O–H* + HfI₄ → O–HfI₃* + HI), at about 10^4 s⁻¹. Its calculated uptake is within tenfold on the two by all 3 methods. It's over 1 s⁻¹ on both by all 3 methods."}}, "run_times": {"about": "Measured hours of all the calculations that this pair draws on, most of which other records share. A card is a GPU.", "programs": ["dft", "dft", "PET-MAD-S 1.6.0", "simple-dftd3 1.7"], "r²SCAN+rVV10": {"core_hours": 594.49}, "rev-vdW-DF2": {"core_hours": 52.43}, "optB88-vdW": {"core_hours": 53.13}, "HSE06-D3(BJ)": {"core_hours": 4.04, "card_hours": 0.21}, "ωB97M-V": {"core_hours": 16.85, "card_hours": 0.43}, "searches, and other runs": {"core_hours": 296.73, "card_hours": 0.16}}}